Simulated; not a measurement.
{"formula": "Li2SnTeO6", "space_group": "Pnn2", "property": "second-order optical susceptibility", "method": {"name": "r²SCAN perturbation theory to third order, for the electrons at low frequency with the ions held", "program": "The DFT code, with our own scripts for the figures over directions", "known_error": "In our tests on 17 crystals with gaps over 1.5 eV in r²SCAN, a main entry was typically 15% from the one measured with infrared light and at worst 3 times it, in NaNO₂, and small entries were far rougher."}, "notes": ["The response has local fields but no excitons, and keeps r²SCAN's own gap, which is about 3.1 eV on its k-mesh, though a mesh can miss the band edges.", "d is half of χ⁽²⁾, in Voigt's notation with x, y and z along a, b and c. Symmetry, and Kleinman's at low frequency, gives the entries that aren't listed, and all change sign in the inverted crystal.", "A powder's d is Kurtz and Perry's root mean square over orientations, which ignores phase matching. The largest d is a size, without its sign.", "Miller's ratio is the powder's d over the cube of the mean linear susceptibility.", "Where a cation has a lone pair, as Pb, Bi and Sn can, r²SCAN can greatly overstate the polar distortion, as it did in PbTiO₃ and Sn₂P₂S₆.", "The values leave out spin–orbit coupling.", "The remaining notes are on the crystal's structure and ground state.", "The gap in r²SCAN is typically 20 to 30% too narrow, by our tests."], "caution": "The crystal's structure or ground state is in some doubt; see the notes after the results.", "values": {"powder_d_pm_per_V": 0.88, "largest_d_with_pump_and_harmonic_polarised_alike_pm_per_V": 1.43, "light_polarised_for_that_d": "at θ = 56° from z and φ = 90° from x", "d_pm_per_V": {"d32": 1.28, "d31": -0.67, "d33": -0.32}, "refractive_indices_for_light_polarised": {"along a": 1.798, "along b": 1.921, "along c": 1.906}, "miller_ratio_pm_per_V": 0.055}, "structure": {"cell": {"a": 4.915, "b": 5.208, "c": 8.541}, "sites": [["Li", "2a", 0, 0, 0], ["Li", "2b", 0, 0.5, 0.3814], ["Sn", "2a", 0, 0, 0.5929], ["Te", "2b", 0, 0.5, 0.7837], ["O", "4c", 0.208, 0.1886, 0.7765], ["O", "4c", 0.2069, 0.6615, 0.6152], ["O", "4c", 0.266, 0.1601, 0.4362]], "relaxed_in": "r²SCAN", "starting_structure": "a measured one from the Crystallography Open Database"}, "ground_state": {"method": "r²SCAN", "program": "dft", "energy_above_hull_meV_per_atom": 0, "magnetic_order": "none"}, "notes_on_the_results": {"notes": ["The remaining notes are on the crystal's structure and ground state.", "The crystal's relaxation moved far from the starting structure."]}, "run_times": {"this_property": ["r²SCAN DFPT Raman tensors and χ⁽²⁾ with their ground state (20 atoms, 24 k-points, 75-point k-mesh for the density and further k-points of its own for the field's response): 51 s on 16 vCPUs (AMD EPYC)."]}}